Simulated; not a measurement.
{"formula": "Ti4VN4", "space_group": "I4/m", "property": "band gap", "method": {"name": "HSE06, without phonons or spin–orbit coupling", "program": "dft", "known_error": "In our tests HSE06 left no gap in two magnets that are measured to have one of about 1 eV or more."}, "notes": ["The calculation keeps the crystal's symmetry, so it could miss a gap that needs orbitals or charges to order, or atoms to pair.", "The remaining notes are on the crystal's structure and ground state.", "r²SCAN can give a metal moments that are too large, or that the real one lacks, and can choose the wrong order."], "values": {"band_gap_eV": 0.0}, "structure": {"cell": {"a": 6.623, "c": 4.227}, "sites": [["Ti", "8h", 0.1902, 0.3905, 0], ["V", "2a", 0, 0, 0], ["N", "8h", 0.1007, 0.7, 0]], "relaxed_in": "r²SCAN", "starting_structure": "a calculated one from the Alexandria database"}, "ground_state": {"method": "r²SCAN", "program": "dft", "energy_above_hull_meV_per_atom": 25, "band_gap_eV": 0.0, "magnetic_order": "ferromagnetic"}, "notes_on_the_results": {"notes": ["Neither spin has a gap at the Fermi level in HSE06."]}, "run_times": {"this_property": ["HSE06 single point with band energies, 2 runs (9 atoms, 192 k-points, bands at 5 k-points, spin-polarised): 3.2 to 5.6 min each on 16 vCPUs (AMD EPYC).", "PBEsol+U single point, 2 runs (9 atoms, 45 k-points, spin-polarised): 4 s each on 4 vCPUs.", "PBEsol+U search for the lowest filling of the orbitals (9 atoms, 45 k-points, spin-polarised, light settings): 6 s on 4 vCPUs (Intel Xeon 6975P-C).", "Together these used 2.4 vCPU-hours."]}}